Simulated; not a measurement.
{"formula": "CaMgAgZn", "space_group": "F-43m", "property": "Bader charges", "method": {"name": "r²SCAN, with Bader's analysis of the density", "program": "our DFT code", "known_error": "In our tests on over 100 crystals, our DFT code's and VASP's mean charges of an element differed by 0.01 e in the median, and by about 0.3 e at most, in perchlorates, where our DFT code's match a calculation with all the electrons."}, "notes": ["A Bader charge is not an oxidation state: in a salt it's usually smaller, and in an alloy it also counts how the atoms share the space.", "Our own script averages the atoms' charges, and gives any maximum of the density on a bond between two like atoms of a non-metal or metalloid to those atoms.", "Electrons between the atoms, as in an electride, count as an atom's unless the density has a maximum there."], "structure": {"cell": {"a": 6.975}, "sites": [["Ca", "4a", 0, 0, 0], ["Mg", "4b", 0.5, 0.5, 0.5], ["Ag", "4c", 0.25, 0.25, 0.25], ["Zn", "4d", 0.75, 0.75, 0.75]], "relaxed_in": "r²SCAN", "starting_structure": "a calculated one from the Alexandria database"}, "values": {"mean_charges_e": {"Ca": 1.32, "Mg": 1.39, "Ag": -1.5, "Zn": -1.22}, "mean_basin_volumes_Å3": {"Ca": 13.7, "Mg": 8.4, "Ag": 33.0, "Zn": 29.7}}, "ground_state": {"method": "r²SCAN", "program": "our DFT code", "energy_above_hull_meV_per_atom": 78, "magnetic_order": "none"}, "run_times": {"this_property": ["Our DFT code, r²SCAN single point with Bader charges (4 atoms, 14×14×14 k-mesh): 10 s on 4 vCPUs (AMD EPYC)."]}}